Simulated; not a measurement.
{"formula": "Li2BiNpTe4", "space_group": "P2/m", "property": "electric field gradients and quadrupole couplings", "method": {"name": "r²SCAN+rVV10", "program": "dft", "known_error": "In our tests on 74 crystals, none a known magnet or with a U, 83 quadrupole couplings lay typically 10% from the measured ones, but small ones can be far off, and in four salts with nearly degenerate d orbitals Fe's Mössbauer splittings were mostly 1.6 to 3 times too large."}, "notes": ["The gradients are for atoms at rest. Vzz is the tensor's principal value of largest size. A coupling is the size of eQVzz/h, for the isotope's tabulated quadrupole moment Q (Stone, IAEA, INDC(NDS)-0833, 2021, and for Bi arXiv:2503.19488). A site's number counts its element's sites in the structure's order. The gradients are calculated with harder PAW data than usual, which can change the gradients at elements other than Bi by about a tenth.", "Spin–orbit coupling is left out, which can move the gradients at and beside Bi, Np and Te. In our tests it moved some heavy elements' by next to nothing, and Bi's in Bi₂Se₃ by over half.", "The gradients are those of the magnetic state, whose order, uneven filling of the orbitals or slight distortion can give a site a gradient or an asymmetry that the structure's symmetry forbids. Where it makes a site's atoms differ, the largest is given. An NQR line leaves out the hyperfine field of that order, which would split it.", "The remaining notes are on the crystal's structure and ground state.", "A partly filled 5f shell has several states in r²SCAN, and a calculation can end in one that is up to 0.1 eV per atom above the lowest, with another gap and another ranking of the magnetic orders.", "The ground state's moments on neptunium are the spins alone, without the orbital moments that spin–orbit coupling brings. The real moments on neptunium, and their order, may be quite different, or they may vanish.", "The ground state's band edges weren't searched for again with spin–orbit coupling, so its gap with that may be too wide. The ground state's two gaps alone don't show whether spin–orbit coupling has inverted the bands.", "With moments on an open 5f shell, the gap in r²SCAN+rVV10 was typically one to two thirds of HSE06's in our tests, both without spin–orbit coupling, which may narrow them.", "With spin–orbit coupling a gap in r²SCAN+rVV10 is usually too narrow, unless the bands are inverted, so it needn't be nearer the real one than the gap without.", "r²SCAN+rVV10 can choose the wrong magnetic order, or give one to a crystal that really has none."], "structure": {"cell": {"a": 7.518, "b": 4.405, "c": 7.616, "beta": 109.85}, "sites": [["Li", "1a", 0, 0, 0], ["Li", "1f", 0, 0.5, 0.5], ["Bi", "1e", 0.5, 0.5, 0], ["Np", "1g", 0.5, 0, 0.5], ["Te", "2m", 0.2371, 0, 0.7476], ["Te", "2n", 0.237, 0.5, 0.2443]], "relaxed_in": "r²SCAN+rVV10", "starting_structure": "a calculated one from the Alexandria database"}, "values": {"sites": {"Li1": {"Vzz_1e21_V_per_m2": 0.008, "asymmetry": 0.15, "isotope": "7Li", "quadrupole_coupling_size_MHz": 0.0082, "highest_NQR_line_MHz": 0.0041}, "Li2": {"Vzz_1e21_V_per_m2": 0.0}, "Bi": {"Vzz_1e21_V_per_m2": 8.65, "asymmetry": 0.29, "Vzz_axis": "along c", "isotope": "209Bi", "quadrupole_coupling_size_MHz": 88.3, "highest_NQR_line_MHz": 14.6}, "Np": {"Vzz_1e21_V_per_m2": null}, "Te1": {"Vzz_1e21_V_per_m2": -24.2, "asymmetry": 0.07}, "Te2": {"Vzz_1e21_V_per_m2": 24.8, "asymmetry": 0.05}}}, "ground_state": {"method": "r²SCAN+rVV10", "program": "dft", "energy_above_hull_meV_per_atom": 11, "magnetic_order": "antiferromagnetic"}, "notes_on_the_results": {"notes": ["In 10²¹ V/m², Vzz comes out as +4.33 (asymmetry 0.03) at Np. That isn't given as a value, since the f shell may be partly filled, and this calculation can't be relied on for which of its orbitals are filled.", "By Löwdin's projections, Bi's p orbital along the axis of Vzz holds 0.81 electrons, and the two across it 0.84 each on average. These counts move charge from anions to cations, so they compare only between sites with like neighbours, and to about 0.03 electron. In our tests an imbalance of under 0.2 electron followed the gradient poorly.", "At Li2, Vzz is under 0.005 in size, and is counted as zero."]}, "run_times": {"this_property": ["r²SCAN+rVV10 single point with electric field gradients (32 atoms, 54 k-points, spin-polarised, 800 eV cutoff): 35 min on 32 vCPUs (Intel Xeon).", "r²SCAN+rVV10 single point (32 atoms, 54 k-points, spin-polarised): 5.2 min on 16 vCPUs (Intel Xeon).", "Together these used 20 vCPU-hours."]}}